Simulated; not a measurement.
{"formula": "SrCa2WO6", "space_group": "R-3", "property": "band gap", "method": {"name": "HSE06, without phonons or spin–orbit coupling, but for the values that name the coupling", "program": "dft"}, "notes": ["The change that spin–orbit coupling makes to the gap is from HSE06 made self-consistent with it.", "Coordinates of k are in the reciprocal axes of the conventional cell."], "values": {"band_gap_eV": 4.75, "gap_type": "indirect", "valence_top_at": "zone-boundary point k = (0.5, 0, 0.5)", "conduction_bottom_at": "Γ", "least_direct_gap_eV": 4.96, "least_direct_gap_at": "Γ", "band_gap_with_spin_orbit_eV": 4.7, "least_direct_gap_with_spin_orbit_eV": 4.89}, "structure": {"cell": {"a": 5.913, "c": 14.068}, "sites": [["Sr", "3a", 0, 0, 0], ["Ca", "6c", 0, 0, 0.2789], ["W", "3b", 0, 0, 0.5], ["O", "18f", 0.0137, 0.2691, 0.5814]], "relaxed_in": "r²SCAN", "starting_structure": "a calculated one from the Alexandria database"}, "ground_state": {"method": "r²SCAN", "program": "dft", "energy_above_hull_meV_per_atom": 98, "band_gap_eV": 3.68, "band_gap_with_spin_orbit_eV": 3.62, "magnetic_order": "none"}, "notes_on_the_results": {"on_the_method": {"known_error": "In our tests on 35 oxides of early transition metals to which it gave over 4 eV, HSE06's gap was always wider than the measured one, mostly an edge of absorption, by 1.0 eV on average."}}, "run_times": {"this_property": ["HSE06 single point with band energies, 2 runs (10 atoms): 9 s (3×3×3 k-mesh, bands at 1 k-point) and 13 s (50 k-points, bands at 4 k-points) on 16 vCPUs (AMD EPYC).", "HSE06+SOC single point with band energies (10 atoms, 3×3×3 k-mesh, bands at 1 k-point): 27 s on 16 vCPUs (AMD EPYC).", "Together these used 13 vCPU-minutes."]}}